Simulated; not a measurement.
{"formula": "RbTbP4O12", "space_group": "P2_1/c", "property": "band gap", "method": {"name": "HSE06, without phonons or spin–orbit coupling", "program": "our DFT code"}, "notes": ["HSE06's band edges were sought on its k-mesh, at points where the ground state's bands lie at or near their edges, and where its own levels pointed to a narrower gap. So a place that symmetry doesn't fix is usually taken from those bands, and is only rough.", "Real 4f levels can lie within the gap, and absorb light below it.", "Coordinates of k are in the reciprocal axes of the conventional cell.", "The remaining notes are on the crystal's structure and ground state.", "Tb is calculated as trivalent, with its 4f electrons held in the core, so their moment and levels are left out. Its PAW file is pslibrary's, regenerated with an added f projector that was set by agreement with VASP."], "structure": {"cell": {"a": 10.315, "b": 8.901, "c": 12.785, "beta": 124.52}, "sites": [["Rb", "4e", 0.2366, 0.0651, 0.0431], ["Tb", "4e", 0.3158, 0.7276, 0.8171], ["P", "4e", 0.0248, 0.0247, 0.2782], ["P", "4e", 0.1981, 0.609, 0.0235], ["P", "4e", 0.3245, 0.1716, 0.3651], ["P", "4e", 0.3881, 0.0934, 0.7414], ["O", "4e", 0.0376, 0.5478, 0.8992], ["O", "4e", 0.0711, 0.586, 0.7172], ["O", "4e", 0.1339, 0.5934, 0.3033], ["O", "4e", 0.1546, 0.1562, 0.3421], ["O", "4e", 0.162, 0.711, 0.0961], ["O", "4e", 0.2663, 0.0486, 0.5962], ["O", "4e", 0.2778, 0.2089, 0.7543], ["O", "4e", 0.2989, 0.666, 0.9833], ["O", "4e", 0.3694, 0.0295, 0.3322], ["O", "4e", 0.4249, 0.5393, 0.3246], ["O", "4e", 0.4286, 0.243, 0.4916], ["O", "4e", 0.4792, 0.679, 0.7443]], "relaxed_in": "r²SCAN", "starting_structure": "a measured one from the Crystallography Open Database"}, "values": {"band_gap_eV": 7.56, "gap_type": "indirect, but nearly direct", "valence_top_at": "near k = (0.15, 0.26, −0.39)", "conduction_bottom_at": "Γ", "least_direct_gap_eV": 7.57, "least_direct_gap_at": "Γ"}, "ground_state": {"method": "r²SCAN", "program": "our DFT code", "energy_above_hull_meV_per_atom": 0, "band_gap_eV": 6.42, "magnetic_order_without_4f_moments": "none"}, "notes_on_the_results": {"notes": ["At their nearest, the two edges' k-points lie 0.26 Å⁻¹ apart.", "The remaining notes are on the crystal's structure and ground state.", "Tb's filled 4f level can really lie above the anions' bands, and narrow the gap greatly. Tb₂O₃'s measured optical gap is 3.8 eV (quoted by Gillen et al., arXiv:1208.0503), while in our test HSE06 gave 5.1 with Tb's 4f shell frozen."], "on_the_method": {"known_error": "In our tests on 19 crystals other than halides to which it gave over 6 eV, HSE06 missed the measured gap, mostly an edge of absorption, by 0.65 eV on average, and was usually too narrow."}}, "run_times": {"this_property": ["Our DFT code, HSE06 single point with band energies (72 atoms, 8 k-points, bands at 5 k-points): 5.3 min on 32 vCPUs (AMD EPYC)."]}}